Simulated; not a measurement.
{"formula": "ScCoSi2", "space_group": "Pnma", "property": "orbital make-up of the electronic states", "method": {"name": "r²SCAN, with Löwdin's projections of the states", "program": "our DFT code", "known_error": "In our tests on 61 crystals, our DFT code and VASP agreed within 0.05 eV on a centre and 1 point on a share nine times in ten, but another choice of orbitals often changes a share by 10 to 60% of itself, and typically moves a centre by 0.1 eV, or by 0.3 for an early metal's d and 0.7 for a metal's p."}, "notes": ["Our DFT code projects the states on free atoms' orbitals, made orthogonal by Löwdin's method, and our own script averages over energy, so counts and shares are approximate.", "A shell's centre is the mean energy of the middle 80% of its filled states, over all its element's atoms, and its marks are the means around their 10% and 90% points. Its count includes its share of the bonds, so a formally empty shell has one too.", "Energies are from the Fermi level, and states are counted down to −12 eV, or −17 for Sc 3d and Si 3p. A shell may have gaps between its marks, so its centre is a mean and needn't be a level. Weight in a distant band can pull a mark far out, and the centre too.", "Densities of states are of both spins, and are converged to about 5%, except beside narrow peaks and in dips. Those at the Fermi level are averaged over about 0.1 eV, so beside a steep edge they take in its tail.", "The rest of the states lies in shells that aren't named, such as most elements' outer s, or in no orbital, as between the atoms. Most metals' empty p shells aren't projected on, so their neighbours' counts and shares take in part of that weight.", "The d shell of Sc is wide enough to take in part of the neighbours' states, so its weight in the filled states and at the Fermi level can be too high.", "The remaining notes are on the crystal's structure and ground state.", "r²SCAN puts the magnetic metals Cr, Fe and Co too low in energy beside many of their compounds, so one that has been made can seem unstable, most of all where that element is among its competing phases."], "values": {"filled_shells": {"Sc 3d": {"electrons_per_atom": 2.1, "centre_eV": -2.75, "lower_mark_eV": -7.5, "upper_mark_eV": -0.6}, "Co 3d": {"electrons_per_atom": 8.1, "centre_eV": -2.15, "lower_mark_eV": -4.1, "upper_mark_eV": -0.9}, "Si 3p": {"electrons_per_atom": 2.9, "centre_eV": -4.21, "lower_mark_eV": -8.3, "upper_mark_eV": -1.4}}, "states_at_the_fermi_level_per_eV_per_atom": 0.2, "mean_states_per_eV_per_atom_in_ranges_from_the_fermi_level": {"−1.5 to 0 eV": 0.6, "−0.3 to 0 eV": 0.2, "0 to 0.3 eV": 0.19, "0 to 1.5 eV": 0.47}, "shares_at_the_fermi_level_percent": {"Sc 3d": 34, "Co 3d": 30, "Si 3p": 22, "the rest": 14}, "states_at_the_fermi_level_per_eV_per_atom_of_its_element": {"Sc 3d": 0.28, "Co 3d": 0.24, "Si 3p": 0.089}}, "structure": {"cell": {"a": 6.071, "b": 3.928, "c": 9.276}, "sites": [["Sc", "4c", 0.235, 0.25, 0.1747], ["Co", "4c", 0.0794, 0.25, 0.9017], ["Si", "4c", 0.2497, 0.25, 0.4663], ["Si", "4c", 0.4479, 0.25, 0.8408]], "relaxed_in": "r²SCAN", "starting_structure": "a calculated one from the Alexandria database"}, "ground_state": {"method": "r²SCAN", "program": "our DFT code", "energy_above_hull_meV_per_atom": 49, "magnetic_order": "none"}, "notes_on_the_results": {"notes": ["Within 1.5 eV of the Fermi level the density of states, per eV and atom and averaged over about 0.1 eV, is highest (1.38) at the lower end of that range. Within 1.5 eV of the Fermi level it is lowest (0.19) at −0.10 eV.", "The remaining notes are on the crystal's structure and ground state.", "The crystal lies 49 meV per atom above another structure of this formula, one from our own calculations in space group P6_3/mmc."]}, "run_times": {"this_property": ["Our DFT code, r²SCAN single point with density of states (16 atoms, 216 k-points, 1,309-point k-mesh for the density of states): 49 s on 16 vCPUs (Intel Xeon)."]}}